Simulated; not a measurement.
{"formula": "La10Al5Br4", "space_group": "I4/mcm", "property": "magnetic ground state among collinear orders", "method": {"name": "r²SCAN+rVV10", "program": "dft", "known_error": "On metals with no moment on V to Ni or in an f shell in our tests, it told rightly whether a magnet has a net moment or is an antiferromagnet in 4 of 7, gave moments to 7 of 18 that have no magnetic order, and made weak magnets' moments several times too large. Its competing phases and elements may have used any of our builds. Put on one zero, their energies agreed within 0.13 meV per atom in nine of ten, but about one magnetic run in fifty ended in another state."}, "notes": ["The moments are spins alone, and a site's is that within a sphere whose radius is about 0.4 of its atom's shortest bond.", "A label such as La1 counts that element's sites, in the structure's order."], "caution": "Some of these results are doubtful; see the notes after them.", "structure": {"cell": {"a": 8.252, "c": 32.943}, "sites": [["La", "8f", 0, 0, 0.1531], ["La", "16l", 0.1695, 0.6695, 0.2029], ["La", "16l", 0.1713, 0.6713, 0.0714], ["Al", "4a", 0, 0, 0.25], ["Al", "16l", 0.1181, 0.6181, 0.3655], ["Br", "8f", 0, 0, 0.0558], ["Br", "8h", 0.3578, 0.8578, 0]], "relaxed_in": "r²SCAN+rVV10", "starting_structure": "a measured one from the Crystallography Open Database"}, "values": {"magnetic_order": "ferrimagnetic", "kind_of_order_is_decided_in_this_method": false, "net_moment_μB_per_formula_unit": 0.03, "magnetisation_T": 0.001, "site_moments_μB": {"La1": -0.1, "La2": 0.04}, "spin_polarisation_at_fermi_level_percent": -8, "list_of_orders": [{"order": "parallel spins", "energy_meV_per_magnetic_atom": 0}, {"order": "no moments", "energy_meV_per_magnetic_atom": 11.5}]}, "ground_state": {"method": "r²SCAN+rVV10", "program": "dft", "energy_above_hull_meV_per_atom": 0}, "notes_on_the_results": {"notes": ["A rougher run with slight opposed spins ended close enough in energy to parallel spins that those may not be the lowest, so the kind of order isn't decided.", "By their coarse meshes of k-points, the list's energies can be several meV off.", "The polarisation is averaged over about 0.1 eV, and is negative since it favours the minority spin.", "The sites' moments are largely cancelled by an opposed spin that is spread over the other atoms and between them. DFT often gives a metal weak moments that the real one lacks, so this one's may not be real.", "This is the lowest state found from ten collinear starts. The list's distances and energies, per magnetic atom, are from rougher runs with fewer k-points, on the structure relaxed from parallel spins. With the full k-points, and relaxed only where that promised a gain, the best other state whose large spins aren't parallel lies 17.3 meV per magnetic atom higher. One rougher run, whose opposed spins are slight within the atomic spheres, ended 6.8 meV per magnetic atom above parallel spins, and isn't counted among the other states. So parallel spins may lead by less or not at all. The atoms that count as magnetic here are 1/5 of the La."]}}